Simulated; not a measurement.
{"formula": "CuTaF6", "space_group": "R-3", "property": "refractive index and optical absorption", "method": {"name": "r²SCAN by independent particles, moved to HSE06's gap, without excitons, local fields, phonons or spin–orbit coupling", "program": "dft", "known_error": "In our tests on 54 crystals with direct gaps over 1.2 eV, it missed the refractive index measured below the gap by 3% on average, while Abbe numbers were about a quarter too high, and absorption near the edge was often only half the measured."}, "notes": ["The onsets share the error of HSE06's gap. In our tests on nine compounds of Cu with an early transition metal, HSE06 was usually too wide, by 0.3 eV on average, and in two such oxides of Ag it was within 0.25.", "Coordinates of k are in the reciprocal axes of the conventional cell.", "The remaining notes are on the crystal's structure and ground state.", "r²SCAN puts Cu's and Ag's filled d levels too high, so such a compound's gap is typically 1 to 2 eV too narrow, and can close."], "caution": "Some of these results are doubtful; see the notes after them.", "structure": {"cell": {"a": 5.181, "c": 14.445}, "sites": [["Cu", "3a", 0, 0, 0], ["Ta", "3b", 0, 0, 0.5], ["F", "18f", 0.0219, 0.3772, 0.2438]], "relaxed_in": "r²SCAN", "starting_structure": "a calculated one from the Alexandria database"}, "values": {"refractive_index_at_long_wavelengths": 1.79, "electronic_permittivity": 3.22, "refractive_index_at_589_nm": 2.0, "refractive_index_at_589_nm_by_polarisation": {"across c": 1.96, "along c": 2.06}, "birefringence_at_long_wavelengths": 0.064, "birefringence_at_589_nm": 0.101, "abbe_number": 2.9, "onset_of_direct_absorption_at_1_per_μm_eV": 2.85, "onset_above_band_gap_eV": 0.06, "onset_of_direct_absorption_at_10_per_μm_eV": 2.86, "direct_absorption_at_589_nm_per_μm": 0, "efficiency_of_an_ideal_solar_cell_0.5_μm_thick_by_direct_absorption_percent": 6.0}, "ground_state": {"method": "r²SCAN", "program": "dft", "energy_above_hull_meV_per_atom": 55, "magnetic_order": "none"}, "notes_on_the_results": {"notes": ["Every transition is moved up by 1.45 eV, which makes the least direct gap 2.85 eV, as in HSE06. The band gap in HSE06 is 2.79 eV, and without phonons nothing is absorbed between the two.", "The transition across r²SCAN's least direct gap, at the zone-boundary point k = (0.5, 0, 0.5), is weak: its Kane energy 2|p|²/m is 0.18 eV, as a mean over polarisations (0.20 across c and 0.13 along c). That is summed over the 2 transitions within about 0.03 eV of the lowest. No transition at that point up to 3.0 eV higher has a mean Kane energy of 1 eV. But absorption is strong just above that gap, so the transition across the least direct gap doesn't describe the edge.", "Up to 10 eV, the mean ε₂, smoothed, has 5 peaks, of which the lowest in energy and the most prominent are 8.9 at 3.0 eV, 3.9 at 3.6 eV, 0.89 at 7.6 eV and 6.7 at 9.3 eV.", "Sunlight (AM1.5G) offers 3.2 mA/cm² above the band gap of 2.79 eV, of which a film 500 nm thick on a mirror, with no reflection at its front, absorbs 2.6 by direct transitions. With only the radiative loss of a perfect absorber with that gap, a film's efficiency would be 6.0%. That is as uncertain as the absorption near the edge.", "The shift exceeds the gap that it corrects, so the strength of the absorption near the edge is uncertain.", "Spin–orbit coupling, which is left out, narrows the least direct gap by 0.14 eV, and may move the onsets by as much. The Abbe number would be lower, with the edge so near to blue light."]}, "run_times": {"this_property": ["HSE06 single point with band energies (8 atoms, 196 k-points, bands at 4 k-points): 23 s on 16 vCPUs (AMD EPYC).", "r²SCAN single point with independent-particle optics, 2 runs (8 atoms, 196 k-points): 8 s (1 k-point for the optics, 16 empty bands) and 2.1 min (30 empty bands) on 4 vCPUs (AMD EPYC).", "Together these used 15 vCPU-minutes."]}}